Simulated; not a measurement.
{"property": "binding energies and charge levels of a defect pair", "host": "quartz-type GeO₂", "formula": "GeO2", "space_group": "P3_121", "defect": "F on a site of O next to Hf on a site of Ge", "symbol": "F_O–Hf_Ge", "method": "The defects' values and the gaps are calculated by DFT, and not measured. The main ones are the hybrid HSE06's, with PBE0's and r²SCAN's beside them where those were obtained. The program is the DFT code, a plane-wave PAW code, at 420 eV, with one mean-value k-point in each supercell. In every functional the cell is held at r²SCAN's lattice, and the host's sites and the distances between them are r²SCAN's. At each charge r²SCAN relaxed many starts in the small cell (sites, bonds made or broken, spins and random moves), and the best of those in the main cell. HSE06 then relaxed the best few at the charges that might be stable, with further starts where a carrier might settle on one atom. PBE0, whose gap is wider, relaxed HSE06's lowest states again. Charged cells have Kumagai and Oba's correction (Phys. Rev. B 89, 195205), by our own code, with the static permittivity. Band edges are the perfect crystal's in the same functional, a hybrid's from a coarse mesh plus r²SCAN's change to a fine one, and they aren't shifted to the measured gap. As a check of the size, r²SCAN's lowest structures were relaxed again in the large cell. There is no spin–orbit coupling, dispersion term or vibrational energy. Each run's spin is collinear and fixed. Open shells with no net spin were tried only on dangling bonds in a covalent crystal, or where some moments had turned over by themselves. Holes on separate anions were mostly tried only with parallel spins, so their net spin is undecided.", "known_error": "Against 60 measured levels of pairs, most of them in Si and none a deep one in an oxide, this method's HSE06 missed by 0.09 eV on average and by at most 0.42, so close levels or spins may be in the wrong order, and 14 of the 60 came out metastable or at or beyond a band's edge. Against 18 measured binding energies HSE06 missed by 0.21 eV on average and by at most 0.74, nearly always binding too strongly. Other functionals' values weren't checked against measurements. Levels in wide-gap oxides and nitrides are probably less sure, since they move with the share of exact exchange. The large cell moved about 95% of r²SCAN's levels and bindings by 0.09 eV or less, though it tends to move a layered host's further. Searching 61 defects again, with three times the random moves, found a lower state in HSE06 for 5 of them, by 0.2 to 0.5 eV, and at 7 of 183 stable charges.", "definitions": "The two parts are nearest neighbours of their kinds of site, except where an atom has left its site and joins them, and an interstitial lies beside its partner or on an atom beside it. A binding energy is the separate parts' energy less the pair's, so it's positive where they attract. At a fixed charge the parts share it in the cheapest way that their counted states allow, which may leave a hole (h⁺) or an electron (e⁻) to the crystal. At a given Fermi level each has its own stable charge, and electrons come and go at that level. A neutral defect is the lowest of its neutral state and its charged ones with their carriers given to the crystal, at the band's edge or self-trapped. Each charge has the lowest sites, shape and spin that were found for it, so a level may join states on unlike sites. Levels are thermodynamic. Stable charges, structures and unlabelled values are HSE06's. A level at or just beyond an edge is of a localised state, and may lie inside the real gap, above all where HSE06's is too narrow. Another functional's values are for the same charges, from its own valence band, and may lie outside its own gap. They're left out where no such state was obtained in it, or its lowest isn't counted. A state isn't counted if a carrier has over 30% of its weight spread on the far half of the atoms, so shallow, hydrogen-like levels are missing, and such a donor or acceptor shows as charged across the gap. Nor is one in which the host breaks down at an extreme charge, by joining its anions with more holes than the parts bring or by further atoms leaving their sites, though most that have a milder charge's shape do count, as do most pairs with v_O at +2. Such states weren't searched in full. A state's energy is its cell's less the perfect cell's, with its electrons exchanged at the valence band's top and no reservoir for its atoms. Its nearest atoms are in Å from its middle. An atom's moment is the spin in its share of the cell, which can be a neighbour's dangling bond's. A small v is a vacancy.", "notes_with_values_in_HSE06_unless_they_name_another_method": ["Some of these results are doubtful; see the notes after them."], "band_gap_eV": {"HSE06": 5.47, "PBE0": 6.21, "r2SCAN": 4.22}, "binding_energies": {"at_fixed_charge": [{"reaction": "F_O(+1) + Hf_Ge(0) → F_O–Hf_Ge(+1)", "binding_eV": {"HSE06": 0.49, "PBE0": 0.49, "r2SCAN": 0.48, "r2SCAN_in_the_large_cell": 0.53}}, {"reaction": "F_O(-1) + Hf_Ge(0) → F_O–Hf_Ge(-1)", "binding_eV": {"HSE06": 0.46, "PBE0": 0.46, "r2SCAN": 0.44, "r2SCAN_in_the_large_cell": 0.44}}], "by_fermi_level_in_HSE06": [{"fermi_level": "the host's own trapped hole's", "reaction": "F_O(+1) + Hf_Ge(+1) + e⁻ → F_O–Hf_Ge(+1)", "binding_eV": {"HSE06": 0.32}}, {"fermi_level": "mid-gap", "reaction": "F_O(+1) + Hf_Ge(0) → F_O–Hf_Ge(+1)", "binding_eV": {"HSE06": 0.49}}, {"fermi_level": "the conduction band's bottom", "reaction": "F_O(-1) + Hf_Ge(0) → F_O–Hf_Ge(-1)", "binding_eV": {"HSE06": 0.46}}], "between_neutral_defects_in_HSE06": {"binding_eV": {"HSE06": 0.37}, "with_their_carriers_in_the_crystal": []}}, "stable_charges_in_HSE06": [1, -1], "charge_transition_levels": [{"transition": "(+1/-1)", "above_valence_band_eV": {"HSE06": 4.26, "PBE0": 4.65, "r2SCAN": 3.32, "r2SCAN_in_the_large_cell": 3.34}, "below_conduction_band_in_HSE06_eV": 1.2}], "levels_of_metastable_charges_between": [{"transition": "(+1/0)", "above_valence_band_eV": {"HSE06": 4.81, "r2SCAN": 3.8}, "below_conduction_band_in_HSE06_eV": 0.66}, {"transition": "(0/-1)", "above_valence_band_eV": {"HSE06": 3.72, "r2SCAN": 2.84}, "below_conduction_band_in_HSE06_eV": 1.75}], "parts_alone": {"F_O": {"stable_charges_in_HSE06": [1, -1], "charge_transition_levels": [{"transition": "(+1/-1)", "above_valence_band_eV": {"HSE06": 4.24, "PBE0": 4.64, "r2SCAN": 3.3, "r2SCAN_in_the_large_cell": 3.29}, "below_conduction_band_in_HSE06_eV": 1.22}], "levels_of_metastable_charges_between": [{"transition": "(+1/0)", "above_valence_band_eV": {"HSE06": 4.69, "PBE0": 5.09, "r2SCAN": 3.69, "r2SCAN_in_the_large_cell": 3.67}, "below_conduction_band_in_HSE06_eV": 0.78}, {"transition": "(0/-1)", "above_valence_band_eV": {"HSE06": 3.8, "PBE0": 4.19, "r2SCAN": 2.91, "r2SCAN_in_the_large_cell": 2.91}, "below_conduction_band_in_HSE06_eV": 1.67}]}, "Hf_Ge": {"stable_charges_in_HSE06": [1, 0], "charge_transition_levels": [{"transition": "(+1/0)", "above_valence_band_eV": {"HSE06": 0.19, "PBE0": 0.59}, "below_conduction_band_in_HSE06_eV": 5.27}]}}, "states": [{"method": "HSE06", "charge": 1, "stable_for_fermi_levels_eV": [0.0, 4.26], "net_spin_μB": 0, "structure": "One Hf lies between the sites, with 5 O at 1.88 to 2.45 Å. One F lies on a 2-fold site of O, with 1 Ge at 1.71 Å. A 4-fold site of Ge is empty, 1.48 Å from the Hf and 1.79 Å from the F. Those two atoms are 3.23 Å apart.", "energy_eV": {"HSE06": -11674.679}, "of_which_Kumagai_Oba_correction_eV": 0.42, "nearest_atoms": ["Hf 0.89 -0.75 -1.05", "F -0.90 0.70 1.22", "Ge -2.53 0.47 1.72", "O 0.20 0.92 -1.71", "O 1.82 -0.32 0.54", "O -0.77 -1.69 -0.76", "O 2.46 -0.56 -2.56"]}, {"method": "HSE06", "charge": 0, "stable_for_fermi_levels_eV": null, "net_spin_μB": 1, "structure": "One F lies 0.92 Å from a 2-fold site of O, with 1 Hf at 1.97 Å, 2 Ge at 2.41 to 2.80 Å and 7 O at 2.76 to 3.04 Å. One Hf lies 0.30 Å from a 4-fold site of Ge, with 3 O at 1.90 to 1.94 Å and 1 F at 1.97 Å. Those two atoms are 1.97 Å apart. Its largest moments, in μB, are 0.46 on Ge and 0.11 on F.", "energy_eV": {"HSE06": -11669.871}, "of_which_Kumagai_Oba_correction_eV": 0}, {"method": "HSE06", "charge": -1, "stable_for_fermi_levels_eV": [4.26, 5.47], "net_spin_μB": 0, "structure": "One F lies between the sites, with 1 Hf at 2.10 Å, 2 Ge at 2.25 to 2.65 Å and 6 O at 2.58 to 2.90 Å. One Hf lies on a 4-fold site of Ge, with 4 O at 1.95 to 1.99 Å and 1 F at 2.10 Å. A 2-fold site of O is empty, 1.44 Å from the F and 3.27 Å from the Hf. Those two atoms are 2.10 Å apart. Of the host's other atoms, these have drawn together: Ge–Ge from 3.16 to 2.47 Å.", "energy_eV": {"HSE06": -11666.154}, "of_which_Kumagai_Oba_correction_eV": 0.096, "nearest_atoms": ["F -0.15 -0.14 -0.47", "Hf -1.08 0.31 1.37", "Ge 1.39 0.60 -1.94", "Ge 2.26 -1.25 -0.54", "O 0.71 0.17 2.15", "O -1.53 1.90 0.30", "O -2.05 -1.36 1.00", "O -2.00 0.99 2.99"], "next_state_found": {"method": "HSE06", "higher_by_eV": {"HSE06": 0.06}, "net_spin_μB": 0, "structure": "One F lies between the sites, with 1 Hf at 1.99 Å, 3 Ge at 2.38 to 3.01 Å and 5 O at 2.55 to 2.75 Å. One Hf lies 0.36 Å from a 4-fold site of Ge, with 3 O at 1.93 to 1.96 Å and 1 F at 1.99 Å. A 2-fold site of O is empty, 1.33 Å from the F and 1.45 Å from the Hf. Those two atoms are 1.99 Å apart."}}, {"method": "HSE06", "charge": -2, "stable_for_fermi_levels_eV": null, "net_spin_μB": 1, "structure": "One F lies between the sites, with 1 Hf at 2.02 Å, 4 Ge at 2.59 to 3.21 Å and 7 O at 2.60 to 3.13 Å. One Hf lies on a 4-fold site of Ge, with 4 O at 1.96 to 2.01 Å and 1 F at 2.02 Å. A 2-fold site of O is empty, 1.63 Å from the F and 3.19 Å from the Hf. Those two atoms are 2.02 Å apart. Its largest moments, in μB, are 0.27 on Ge and 0.27 on Ge.", "energy_eV": {"HSE06": -11659.592}, "of_which_Kumagai_Oba_correction_eV": 0.693}], "search": {"charges_tried": [-3, -2, -1, 0, 1], "r2SCAN_relaxations_in_the_small_cell": 294, "r2SCAN_relaxations_in_the_main_cell": 34, "HSE06_relaxations": 12}, "host_crystal": {"lattice": "relaxed in r²SCAN", "primitive_cell_Å": ["4.9865 0.0000 0.0000", "-2.4932 4.3184 0.0000", "0.0000 0.0000 5.6772"], "atoms_Å": ["Ge 2.2495 0.0000 1.8924", "Ge -1.1247 1.9481 3.7848", "Ge 1.3685 2.3703 0.0000", "O -1.2737 3.0090 2.4028", "O 0.5242 1.7109 4.2952", "O 0.7495 3.9169 0.5104", "O 3.2427 0.4015 3.2744", "O 1.2196 1.3094 1.3820", "O 3.0174 2.6075 5.1668"], "static_permittivity_in_r2SCAN_xx_yy_zz": [5.9, 5.9, 6.0], "supercells": {"small": {"atoms": 72, "nearest_image_Å": 10.3}, "main": {"atoms": 126, "nearest_image_Å": 12.4, "matrix": [[0, 1, -2], [2, -1, 0], [-3, -2, 0]], "k_point": [0.23, 0.353, -0.208]}, "large": {"atoms": 270, "nearest_image_Å": 16}}}, "notes_on_the_results": {"notes_with_values_in_HSE06_unless_they_name_another_method": ["F_O–Hf_Ge(-1) has rearranged so that its parts' sites are 3.42 Å apart, against 1.74 Å for the nearest such sites, so its binding and levels aren't those of a plain pair on nearest sites. One on neighbouring sites was 0.06 eV higher.", "In HSE06 the host traps a hole by itself, 0.03 eV from the band's edge, so a further one that a defect holds no more than 0.05 eV deeper isn't counted."]}, "run_times": ["search of many r²SCAN relaxations, four at a time, in the small cell, 8 runs (72 atoms): 737 to 1,945 s each on 16 vCPUs (AMD EPYC).", "r²SCAN relaxation, in the main cell, 35 runs: 32 to 240 s each on 8 vCPUs (AMD EPYC, Intel Xeon).", "HSE06 band edges, in the primitive cell (9 atoms): 16 s on 32 vCPUs (AMD EPYC).", "r²SCAN band edges, in the primitive cell, 2 runs (9 atoms): 5 to 15 s each on 32 vCPUs (AMD EPYC).", "HSE06 relaxation, in the main cell, 13 runs: 5 to 17 s each on one H100.", "r²SCAN relaxation, in the large cell, 3 runs: 4 to 7 s each on one H100.", "PBE0 relaxation, in the main cell, 3 runs: 5 to 6 s each on one H100.", "PBE0 band edges, in the primitive cell (9 atoms): 15 s on 32 vCPUs (AMD EPYC)."]}